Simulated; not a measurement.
{"material": "amorphous SiO₂", "defect": "Y in place of Si", "method": "These results are calculated by density functional theory, in the hybrid HSE06 unless a key names another functional. The film is modelled by 6 periodic cells, with no surface, which were chosen from 12 for a low energy, a wide gap and few dangling bonds. First the learned potential PET-MAD-S 1.6 quenched them from the melt at about 80 K/ps, with springs to keep hot anions from pairing. r²SCAN then aged each by keeping whichever of over 100 local disturbances lowered it, and r²SCAN+rVV10 relaxed it to zero stress. Plain r²SCAN then relaxed its atoms once more. Each site is a random Si atom of a cell. The film only relaxes about the defect, and isn't melted or annealed with it, so an impurity that was there during growth may be bonded otherwise. Our plane-wave PAW DFT code relaxed each charge at fixed volume and spin, first in r²SCAN (500 eV) from distorted starts and from the neighbouring charges' structures, and then in HSE06 (450 eV) from the best of those, at the k-point (¼, ¼, ¼), with Γ too for the band edges. Spin–orbit coupling and zero-point motion are left out. Charged cells have Kumagai and Oba's correction, and vertical levels that of Gake et al., both in our own code, with the film's dielectric constants from perturbation theory in r²SCAN, at Γ in one to three of its cells.", "known_error": "In our tests, mostly on vacancies, H and main-group guests in oxides and nitrides, a site's thermodynamic level in HSE06 moved by 0.05 eV in VASP at the same structures (root mean square), by 0.2 in a cell four times as large, and by 0.2 with 60% more starts, which moved a mean of six sites by 0.1. Most hardly moved, and a few by 1 eV or more. Those starts moved HSE06's vertical levels by 0.4 eV, and formation energies in both HSE06 and r²SCAN by 0.2, apart from two sites in Si₃N₄. Where we compared them, HSE06's gaps of such cells lay from about 1.5 eV under measured ones (SiO₂ and AlN) to about 1 over (Nb₂O₅), so whether a level near an edge is in a real film's gap isn't settled.", "check_against_measurements": "In HSE06, eleven vertical levels in amorphous oxides were 0.9 eV from measured absorption, photoemission and detrapping energies (root mean square), which misses our bar of 0.6, though an absorption also has the attraction that these leave out. The error in a change was 1.2 eV, against 2.1 for predicting none. HSE06's thermodynamic levels in two silicate glasses failed against redox potentials in melts: under 80% of pairs were in order, and changes were worse than predicting none. A melt compensates each charge and these cells don't, and the errors follow the defect's charge, by about 1 eV for each unit.", "warnings": ["Some of these results are doubtful; see the notes after them."], "definitions": "A level is the Fermi level at which two relaxed charges are equal in energy, whatever barrier lies between them. A vertical level keeps the atoms of its first charge, and has no attraction between electron and hole. Each method's edges are its own highest filled and lowest empty levels of the same cell with nothing added. They can be tail states, and they and the film's own traps can lie on the miscoordinated atoms that a fast quench leaves. U is the level at which a charge gains an electron less that at which it loses one. It is given only at sites where every carrier is on or beside the defect, and the spin on the Y changes in both steps with no bond between anions made or broken, so its mean needn't be the difference of the mean levels. A carrier counts as spread if under about half of it lies in a sphere of 15 atoms' volume. So small a cell can't hold a shallow, hydrogen-like state. A state with no unpaired electron is spin-restricted. Each method has its own state of each charge, which is the lowest that it found, except that one with a spread carrier has to be 0.7 eV lower to count, and one with a carrier trapped elsewhere 0.5 eV. Charges that weren't tried can be lower, as the film itself can trap further carriers. A bond is any contact within 0.45 Å of the covalent radii's sum that no third atom bridges at over 80°. Formation energies have the Fermi level at the method's own valence edge, and exchange atoms with hcp Y and Si. They leave out what the glass itself gained, where undoing the defect shows a gain. If the Y held all the change, its formal valence would be the charge plus 4.", "charges_tried": ["0", "−1"], "sites": 6, "levels": [{"charges": "0/−1", "above_valence_edge_in_hse06_ev": {"mean": 2.47, "standard_deviation": 0.39, "sites": 6}, "below_conduction_edge_in_hse06_ev": {"mean": 5.02, "standard_deviation": 0.36, "sites": 6}, "above_valence_edge_by_site_in_hse06_ev": [2.77, 2.82, 2.16, 2.12, 2.09, 2.88], "above_valence_edge_in_r2scan_ev": {"mean": 1.72, "standard_deviation": 0.37, "sites": 6}, "notes_on_hse06": ["At all 6 sites the spin changes on the atoms beside the Y, and hardly on the Y itself."]}], "vertical_levels": [{"from_charge": "0", "to_charge": "−1", "above_valence_edge_in_hse06_ev": {"mean": 4.76, "standard_deviation": 0.34, "sites": 6}, "below_conduction_edge_in_hse06_ev": {"mean": 2.74, "standard_deviation": 0.32, "sites": 6}, "above_valence_edge_by_site_in_hse06_ev": [5.05, 5.16, 4.54, 4.23, 4.76, 4.8]}, {"from_charge": "−1", "to_charge": "0", "above_valence_edge_in_hse06_ev": {"mean": 0.96, "standard_deviation": 0.28, "sites": 6}, "below_conduction_edge_in_hse06_ev": {"mean": 6.54, "standard_deviation": 0.26, "sites": 6}, "above_valence_edge_by_site_in_hse06_ev": [1.03, 1.15, 0.71, 0.78, 0.69, 1.37]}], "states_in_hse06": [{"charge": "0", "sites_by_where_its_carriers_lie": {"on or beside the defect": 6}, "sites_where_it_is_the_lowest_of_the_charges_tried_somewhere_in_the_gap": 6, "sites_by_unpaired_electrons": {"1": 6}, "sites_by_element_with_most_spin": {"O": 6}, "spin_on_the_added_Y_where_the_state_has_unpaired_electrons": {"mean": -0.01, "standard_deviation": 0.0, "sites": 6}, "bonds_of_the_added_Y": {"O": {"mean_number": 5.7, "mean_length_angstrom": 2.31}}, "formation_energy_in_r2scan_ev": {"mean": 1.89, "standard_deviation": 0.82, "sites": 6}}, {"charge": "−1", "sites_where_it_is_the_lowest_of_the_charges_tried_somewhere_in_the_gap": 6, "sites_by_unpaired_electrons": {"0": 6}, "bonds_of_the_added_Y": {"O": {"mean_number": 4.7, "mean_length_angstrom": 2.19}}, "formation_energy_in_r2scan_ev": {"mean": 3.61, "standard_deviation": 0.82, "sites": 6}}], "film": {"cells": 6, "atoms_in_a_cell": {"O": 72, "Si": 36}, "atoms_of_all_its_cells_by_number_of_bonds_in_r2scan": {"O": {"2": 432}, "Si": {"4": 216}}, "density_in_r2scan_rvv10_g_per_cm3": 2.26, "static_dielectric_constant_in_r2scan": 3.8, "electronic_dielectric_constant_in_r2scan": 2.14, "gap_in_hse06_ev": 7.49, "gap_in_r2scan_ev": 6.37, "cells_found_to_trap_one_hole_stably_with_nothing_added_in_hse06": "2 of 6", "cells_found_to_trap_one_electron_stably_with_nothing_added_in_hse06": "1 of 6"}, "notes_on_the_results": {"warnings": ["HSE06 often shares a hole between two O in silica, as at five of our six sites of Al there, where spin resonance finds it on one."]}, "run_times": ["a batch of r²SCAN relaxations in our DFT code, 51 runs (108 atoms): 15 to 733 s each on 16 vCPUs (AMD EPYC, Intel Xeon).", "a batch of r²SCAN single points in our DFT code, 6 runs (108 atoms): 9 to 12 s each on 16 vCPUs (AMD EPYC).", "a batch of HSE06 relaxations in our DFT code, 26 runs (108 atoms): 73 to 1,538 s each on 16 vCPUs (AMD EPYC).", "a batch of HSE06 single points in our DFT code, 12 runs (108 atoms): 28 to 597 s each on 16 vCPUs (AMD EPYC)."]}